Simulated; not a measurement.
{"formula": "La9ScMg2", "space_group": "P4/mmm", "property": "relaxed structure and formation energy", "method": {"name": "r²SCAN", "program": "dft", "known_error": "On alloys and other crystals with few anions or none in our tests, it missed measured formation enthalpies by 0.05 eV per atom and volumes by 1.5% on average. Its competing phases and elements may have used any of our builds. Put on one zero, their energies agreed within 0.13 meV per atom in nine of ten, but about one magnetic run in fifty ended in another state."}, "notes": ["The hull is built from a list of measured and predicted phases of these elements, in the same method. Most of those were relaxed by a learned potential and then loosely by DFT, which in a few left the potential's cell as it was.", "In our tests the cohesive energies of 22 transition metals missed by 0.4 eV per atom on average, and a compound carries its elements' errors in proportion.", "The states at the Fermi level are averaged over about 0.1 eV.", "A label such as La1 counts that element's sites, in the structure's order.", "The formation energy is relative to double hcp La, hcp Sc (ferromagnetic in r²SCAN, unlike the real metal; the moments lower that metal by about 40 meV per Sc atom) and hcp Mg.", "Our list of phases has no other structure of this formula, so none was compared."], "caution": "Some of these results are doubtful; see the notes after them.", "structure": {"cell": {"a": 5.131, "c": 15.445}, "sites": [["La", "1a", 0, 0, 0], ["La", "2e", 0, 0.5, 0.5], ["La", "2g", 0, 0, 0.3341], ["La", "4i", 0, 0.5, 0.1649], ["Sc", "1c", 0.5, 0.5, 0], ["Mg", "2h", 0.5, 0.5, 0.334]], "relaxed_in": "r²SCAN", "before_relaxation": {"source": "a calculated one from the Alexandria database", "space_group": "P4/mmm", "cell": {"a": 5.119, "c": 15.378}, "sites": [["La", "1a", 0, 0, 0], ["La", "2e", 0, 0.5, 0.5], ["La", "2g", 0, 0, 0.332], ["La", "4i", 0, 0.5, 0.1649], ["Sc", "1c", 0.5, 0.5, 0], ["Mg", "2h", 0.5, 0.5, 0.3345]]}}, "values": {"formation_energy_eV_per_atom": -0.008, "energy_above_hull_meV_per_atom": 46, "cohesive_energy_eV_per_atom": 3.58, "band_gap_eV": 0.0, "states_at_fermi_level_per_eV_per_atom": 1.2, "unenhanced_sommerfeld_coefficient_mJ_per_K2_per_mol_of_atoms": 2.82, "density_g_per_cm3": 5.49, "volume_Å3_per_atom": 33.88, "magnetic_order": "antiferromagnetic", "kind_of_order_is_decided_in_this_method": true, "net_moment_μB_per_formula_unit": 0.0, "dimensions_of_bonding": 3, "is_polar": false, "nearest_neighbours_Å": {"La–La": 3.62, "La–Sc": 3.62, "La–Mg": 3.63}, "neighbours": {"La1": "8 La at 3.62 Å and 4 Sc at 3.63 Å [cuboctahedron]", "La2": "8 La at 3.63 Å and 4 Mg at 3.63 Å [cuboctahedron]", "La3": "8 La (4 at 3.63 and 4 at 3.66 Å) and 4 Mg at 3.63 Å [cuboctahedron]", "La4": "8 La (2 at 3.62, 4 at 3.63 and 2 at 3.66 Å), 2 Sc at 3.62 Å and 2 Mg at 3.66 Å [cuboctahedron]", "Sc": "12 La (8 at 3.62 and 4 at 3.63 Å) [cuboctahedron]", "Mg": "12 La (8 at 3.63 and 4 at 3.66 Å) [cuboctahedron]"}, "lowest_mixture_of_other_formulas": [{"formula": "La4Mg", "space_group": "I4/mmm", "share_of_atoms": 0.833, "formation_energy_eV_per_atom": -0.065, "structure_is_from": "the Materials Project"}, {"formula": "La", "share_of_atoms": 0.083}, {"formula": "Sc", "share_of_atoms": 0.083}], "energy_above_that_mixture_meV_per_atom": 46}, "notes_on_the_results": {"notes": ["DFT reaches this structure both by itself and after a learned potential has taken the relaxation's first steps. No distortion of lower symmetry was looked for, except any that an order of spins or orbitals brings, so the crystal may be unstable against one.", "DFT often gives a metal weak moments that the real one lacks, so this one's may not be real."]}, "run_times": {"relaxation_and_ground_state": ["The learned potential PET-MAD, first guess at the structure, which DFT may not use (12 atoms): 17 s on 4 vCPUs (AMD EPYC).", "r²SCAN single point, 14 runs (12 atoms): from 17 s (100 k-points, light settings) to 42 s (100 k-points, spin-polarised, light settings) on 4 vCPUs (AMD EPYC), summing to 7.7 min.", "r²SCAN single point, 6 runs (spin-polarised): from 15 s (12 atoms, 100 k-points, light settings) to 1.8 min (24 atoms, 128 k-points) on 16 vCPUs (AMD EPYC), summing to 5.7 min.", "r²SCAN relaxation, 7 runs (12 atoms): from 10 s (100 k-points, 2 steps) to 37 s (100 k-points, spin-polarised, 6 steps) on 16 vCPUs (AMD EPYC), summing to 3.1 min.", "r²SCAN single point with band energies (24 atoms, 128 k-points, bands at 57 k-points, spin-polarised): 3.7 min on 16 vCPUs (AMD EPYC).", "Together these used 3.9 vCPU-hours."]}}